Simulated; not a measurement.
{"material": "amorphous Fe₈₄.₇B₇.₈P₃.₈Si₂.₈Cu₀.₇C₀.₂", "nominal_atomic_percent": {"B": 7.8, "C": 0.2, "Cu": 0.7, "Fe": 84.7, "P": 3.8, "Si": 2.8}, "how_its_cells_were_made": "The learned potential PET-OMat-S 1.0 cooled 4 melts of about 98 atoms (starting temperature 2500 to 2700 K) at 68 to 75 K/ps, with its pressure corrected to DFT's, to 45% of their starting temperature, and then to 300 K in a few ps. VASP, in r²SCAN at one k-point, with collinear spin from a ferromagnetic start, then relaxed each glass's atoms and volume at 0 K. So fast a quench leaves more disorder than a real glass has, and the composition may really crystallise or unmix.", "cell": "Number 4 of 4. One cell's values scatter about the glass's.", "atoms_in_the_cell": {"B": 7, "Cu": 1, "Fe": 83, "P": 4, "Si": 3}, "structure": {"method": "A learned potential's quench, relaxed in r²SCAN by VASP.", "cubic_cell_side_angstrom": 10.401, "positions_angstrom": {"B": [[2.11, 4.28, 4.17], [6.42, 4.55, 9.09], [10.4, 3.79, 9.93], [9.83, 5.95, 1.72], [8.38, 1.58, 4.4], [3.01, 5.5, 0.62], [5.01, 8.05, 10.24]], "Cu": [[9.0, 7.44, 8.24]], "Fe": [[2.08, 8.21, 7.5], [5.37, 3.73, 2.75], [6.31, 2.34, 5.02], [10.29, 3.82, 7.81], [0.82, 8.01, 9.5], [0.7, 6.17, 7.48], [6.52, 7.63, 1.59], [9.37, 9.71, 9.34], [2.81, 2.85, 2.84], [5.5, 8.93, 6.05], [6.53, 3.78, 0.62], [5.76, 2.58, 9.01], [4.25, 2.46, 6.86], [8.65, 8.51, 5.72], [3.13, 0.86, 0.98], [5.37, 10.22, 9.42], [9.88, 1.67, 10.35], [6.93, 7.05, 6.83], [7.03, 8.42, 9.77], [1.47, 0.79, 3.31], [8.03, 5.1, 7.75], [7.0, 0.94, 2.82], [5.26, 9.66, 1.34], [5.16, 6.19, 3.36], [7.28, 5.49, 2.26], [4.62, 8.34, 8.09], [5.53, 4.59, 7.04], [8.33, 0.84, 6.43], [1.36, 7.07, 1.31], [7.81, 3.16, 3.11], [0.86, 8.72, 3.29], [3.69, 3.4, 0.73], [9.56, 1.4, 2.44], [3.91, 7.5, 1.53], [5.8, 0.74, 7.16], [0.65, 9.79, 1.06], [0.61, 7.62, 5.42], [8.69, 3.43, 5.49], [4.22, 4.0, 4.84], [10.37, 1.64, 5.41], [4.59, 1.3, 3.04], [9.09, 4.03, 1.22], [9.41, 10.09, 4.08], [8.1, 10.07, 0.94], [9.13, 5.09, 3.64], [2.61, 5.99, 5.32], [4.03, 0.49, 5.2], [1.12, 4.45, 1.31], [2.46, 4.03, 7.11], [9.24, 7.52, 3.17], [0.87, 5.93, 3.46], [2.32, 2.38, 5.07], [3.66, 1.55, 9.11], [6.78, 4.88, 4.9], [9.97, 5.76, 9.92], [5.17, 5.67, 0.75], [9.1, 6.08, 5.84], [1.79, 5.04, 9.39], [1.38, 0.17, 9.12], [7.61, 0.99, 9.05], [5.58, 1.59, 0.8], [5.74, 6.46, 8.84], [6.88, 10.3, 4.89], [10.39, 9.58, 7.12], [3.24, 6.97, 9.65], [1.63, 2.64, 9.56], [7.37, 9.36, 7.64], [5.15, 8.79, 3.63], [3.05, 9.51, 2.64], [1.53, 10.15, 5.42], [9.21, 7.79, 0.64], [4.91, 6.57, 5.75], [0.36, 3.23, 3.39], [3.23, 8.47, 5.39], [8.37, 3.39, 9.37], [3.17, 5.23, 2.61], [3.36, 10.24, 7.4], [4.15, 4.38, 9.05], [0.53, 4.5, 5.55], [1.75, 1.71, 7.24], [3.09, 9.23, 10.19], [7.09, 7.24, 4.34], [7.66, 5.89, 10.21]], "P": [[7.51, 9.1, 3.0], [1.22, 1.99, 1.4], [7.86, 1.99, 0.94], [2.75, 7.33, 3.46]], "Si": [[7.26, 2.81, 7.26], [3.45, 6.14, 7.54], [9.92, 1.43, 8.02]]}}, "density": {"method": "The volume that VASP's r²SCAN gave after the learned potential's quench.", "known_error": "Against 31 measured amorphous metals it was 3% high on average, and its root-mean-square error in a change was 9%.", "g_per_cm3": 7.35}}